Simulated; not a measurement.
{"formula": "NpOF", "space_group": "Pmmn", "property": "refractive index and optical absorption", "method": {"name": "r²SCAN by independent particles, moved to HSE06's gap, without excitons, local fields, phonons or spin–orbit coupling", "program": "dft", "known_error": "We have no test on magnets, and in our tests on 54 other crystals with direct gaps over 1.2 eV, it missed the refractive index measured below the gap by 3% on average."}, "notes": ["In a magnet one shift for all transitions is crude, and those within an ion's own shell, which colour many such crystals, are missing. With Np, spin–orbit coupling could lower the edge by anything from almost nothing to about 1.2 eV, and no value from this spectrum is corrected for that. If p, d or f levels of Np form a band edge, spin–orbit coupling mixes them, which can brighten a weak or forbidden transition, though not one that parity forbids. r²SCAN misplaces the f levels of Np, so the transitions from or to them are unreliable.", "Spin–orbit coupling, which is left out, splits a partly filled f shell, and may change the gap and this spectrum markedly.", "The onsets share the error of HSE06's gap. We have no test on such magnets, and in our tests on four magnetic dioxides of actinides HSE06 missed the measured gap by 0.3 eV on average.", "The remaining notes are on the crystal's structure and ground state.", "A partly filled 5f shell has several states in r²SCAN, and a calculation can end in one that is up to 0.1 eV per atom above the lowest, with another gap and another ranking of the magnetic orders. An order of the 5f electrons can distort a crystal far more here than it really does: in our tests it strained a cubic one by 3.5%.", "The ground state's moments on neptunium are the spins alone, without the orbital moments that spin–orbit coupling brings. The real moments on neptunium, and their order, may be quite different, or they may vanish.", "r²SCAN puts the filled 5f levels of neptunium too high and the empty ones too low, so the real gap may be much wider than r²SCAN's, as it was by 1.5 to 2 eV in our tests of three dioxides.", "With spin–orbit coupling a gap in r²SCAN is usually too narrow, so it needn't be nearer the real one than the gap without.", "r²SCAN can choose the wrong magnetic order, or give one to a crystal that really has none."], "values": {"refractive_index_at_long_wavelengths": 2.05, "electronic_permittivity": 4.2, "refractive_index_at_589_nm": 2.18, "refractive_index_at_589_nm_by_polarisation": {"along a": 2.24, "along b": 2.2, "along c": 2.09}, "birefringence_at_long_wavelengths": 0.101, "birefringence_at_589_nm": 0.145, "abbe_number": null, "onset_of_direct_absorption_at_1_per_μm_eV": 2.82, "onset_above_band_gap_eV": 0.08, "onset_of_direct_absorption_at_10_per_μm_eV": 2.9, "direct_absorption_at_589_nm_per_μm": 0, "efficiency_of_an_ideal_solar_cell_0.5_μm_thick_by_direct_absorption_percent": 6.7}, "structure": {"origin_choice": 2, "cell": {"a": 3.981, "b": 4.017, "c": 5.788}, "sites": [["Np", "2a", 0.25, 0.25, 0.2148], ["O", "2b", 0.25, 0.75, 0.9902], ["F", "2b", 0.25, 0.75, 0.4818]], "relaxed_in": "r²SCAN", "starting_structure": "a guess, made by putting other elements into another crystal's structure, and relaxing or resizing it with learned potentials"}, "ground_state": {"method": "r²SCAN", "program": "dft", "energy_above_hull_meV_per_atom": 0, "magnetic_order": "antiferromagnetic"}, "notes_on_the_results": {"notes": ["Every transition is moved up by 1.24 eV, which makes the least direct gap 2.74 eV, as in HSE06. That is also its band gap.", "The transition across r²SCAN's least direct gap, at Γ, is forbidden or nearly so: its Kane energy 2|p|²/m is under 0.01 eV. No transition at that point up to 3.0 eV higher has a mean Kane energy of 1 eV.", "The polarisations' onsets lie close together: their spread, from where one reaches 1 per μm to where all do, is 0.06 eV.", "Up to 10 eV, the mean ε₂, smoothed by 0.1 eV, has peaks of 3.0 at 3.1 eV, 1.8 at 4.5 eV and 3.6 at 9.2 eV.", "The mean index rises by 0.1680 from 656 to 486 nm, for an Abbe number of 7.0, which doesn't count, since the crystal absorbs at or near those wavelengths.", "Sunlight (AM1.5G) offers 3.6 mA/cm² above the band gap of 2.74 eV, of which a film 500 nm thick on a mirror, with no reflection at its front, absorbs 3.0. With only the radiative loss of a perfect absorber with that gap, a film's efficiency would be 6.7%.", "The remaining notes are on the crystal's structure and ground state.", "The crystal's relaxation began in space group P4/nmm with 6 atoms in the primitive cell, and didn't keep that symmetry.", "Against the structure on which the magnetic orders were first compared, the lowest one's relaxation shifts atoms by up to 0.11 Å."]}, "run_times": {"this_property": ["HSE06 single point with band energies, 2 runs (6 atoms, 90 k-points, bands at 10 k-points, spin-polarised): 1.7 to 2.0 min each on 16 vCPUs (Intel Xeon).", "PBEsol+U single point, 2 runs (6 atoms, 24 k-points, spin-polarised): 3 to 4 s each on 4 vCPUs (AMD EPYC).", "PBEsol+U search for the lowest filling of the orbitals (6 atoms, 24 k-points, spin-polarised, light settings): 13 s on 4 vCPUs (AMD EPYC).", "r²SCAN single point with independent-particle optics, 2 runs (6 atoms, 392 k-points, spin-polarised): 81 s (1 k-point for the optics, 33 empty bands) and 9.8 min (44 empty bands, k·p interpolation between the k-points) on 4 vCPUs (Intel Xeon).", "Together these used 1.7 vCPU-hours."]}}